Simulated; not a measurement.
{"property": "XPS core-level shifts at a defect", "host": "wurtzite GaN", "formula": "GaN", "space_group": "P6_3mc", "defect": "Al on a site of Ga next to an interstitial H", "symbol": "Al_Ga–H_i(+1)", "charge": 1, "series": ["Core-level shifts of Al in wurtzite GaN", "Core-level shifts of the host's atoms around a guest on a site of Ga next to an interstitial H in wurtzite GaN"], "method": "Every value is calculated by DFT, and not measured, in the plane-wave PAW program VASP 6.6.1. The cell has 156 sites, on a lattice from r²SCAN in our DFT code, with one mean-value k-point, a cutoff of 410 eV, a finer grid for the density than usual and the PAW files Al_GW, Ga_d_GW, H and N. The start is the lowest state of this charge in an earlier search of many sites, shapes and spins, in r²SCAN and HSE06. Its relaxation is in the meta-GGA r²SCAN, as a closed shell. That state's bonds, charges and core levels are used to choose at most three atoms, within 5.5 Å of the defect. On that structure, r²SCAN, the screened hybrid HSE06 and the GGA PBEsol give each one's binding energy as the difference of two total energies (ΔSCF), without and with a whole core hole. Its electron leaves the cell, the valence electrons relax, and the atoms and the other core electrons are held. The hole has no spin, and there is no spin–orbit coupling. Such an energy holds a constant of the PAW file, so only its shift is given, from a reference in the same supercell. Our own code aligns each cell with the perfect one by its far atoms' core levels, and takes out the potential of a charged defect's images, as Kumagai and Oba's point charges (Phys. Rev. B 89, 195205) in the crystal's calculated static permittivity. Bader charges are from critic2, with the smooth valence density summed in the whole density's basins, so they can differ from all-electron ones. The warm-ups start from neutral atoms' density, which in a charged cell draws a harmless warning from VASP's mixer (BRMIX).", "definitions": "A positive shift is to a higher binding energy. It's that between two peaks of one sample, with one Fermi level, in the limit of few defects. A defect that moves the Fermi level also moves all the peaks together, which isn't counted. A charged defect's own potential is counted, with no screening by free carriers or by a nearby defect of the other sign. The initial-state part is from the Kohn–Sham core level in the ground state, and the screening part is the rest, which is negative where the electrons screen the hole better than at the reference. The final state is the one that an SCF with a closed shell reached, and there are no satellites, widths or intensities. Few atoms lie beside a dilute defect, so a shift doesn't show that its peak could be seen. A small v is a vacancy.", "lab_check": "This method missed its lab check, whose mark was a mean miss of 25%. On 36 shifts of a host's atom with one or two known bonds changed, r²SCAN's mean miss was 0.63 eV, or 56% of the measured shifts' mean size (59% in HSE06 and 52% in PBEsol). Of the 34 that were measured at 0.3 eV or more, it gave 33 the right sign and 1 almost no shift, but it gave the smaller shift of Si–H in silicon the wrong sign. All are lines of O, C, Si, Ge or As, so no metal's line was checked, and none was measured at a lone defect in a bulk crystal. They are of the same bond at a surface, at an interface or in a film, where its strain, screening and charge differ. Our shift was too large in 13 of the 14 where our defect was charged (mostly O–H), and too small in 15 of the 22 where it was neutral. On 6 shifts between two forms of a guest, mostly in heavily doped or implanted samples, r²SCAN's mean miss was 2.55 eV (89%), with every sign right. Most of that miss is from two shifts in SiO₂ between forms of opposite charge, which it made about 2.5 times too large.", "known_error": "In our tests in r²SCAN, a cell about twice as large moved 35 shifts at 16 charged defects by a mean 0.02 eV (1.5% of their mean size) and at most 0.08, and 12 shifts at 6 neutral ones by a mean 0.04 eV (6%) and at most 0.15, at a deep defect in silicon. A cutoff of 600 eV with harder PAW files for the light elements moved 20 shifts by a mean 0.01 eV (0.7%). Like atoms' core levels in the perfect cells differ by up to 0.04 eV, and mostly by under 0.01, so a shift of under 0.1 eV means little. Searching 61 defects again, with three times the random moves, found a lower state at 7 of their 183 stable charges (4%).", "notes": ["H has no core level.", "In our tests on a few gas molecules, the frozen core of this PAW file for Al put two Al 2p shifts a mean 0.15 eV (12%) off all-electron ΔSCF's in PySCF."], "lines": [{"line": "Al 2p", "atom": "Al2", "which": "the defect's own Al", "neighbours_in_r²SCAN": "4 N at 1.87 to 1.90 Å", "Bader_charge_in_r²SCAN_e": 2.41, "against": "the line of Al_Ga(0) in the same crystal", "shift_eV": {"r²SCAN": 0.39, "HSE06": 0.4, "PBEsol": 0.38}, "agreement_between_methods": "The three methods agree on the sign. They span 0.02 eV, or 5% of their mean size.", "parts_in_r²SCAN_eV": {"initial_state": 0.36, "screening": 0.03}, "alignment_and_images_included_in_r²SCAN_eV": 0.33, "reference_sites_in_r²SCAN": [{"neighbours": "4 N at 1.89 to 1.90 Å", "Bader_charge_e": 2.41}]}, {"line": "N 1s", "atom": "N3", "which": "an N that is bonded to H, and is on or near a site of its own, 1.0 Å from the nearest part of the defect", "neighbours_in_r²SCAN": "1 H at 1.01 Å, 1 Al at 1.90 Å and 2 Ga at 1.96 to 1.97 Å", "Bader_charge_in_r²SCAN_e": -1.59, "against": "the line of N in the perfect crystal", "shift_eV": {"r²SCAN": 1.28, "HSE06": 1.29, "PBEsol": 1.11}, "agreement_between_methods": "The three methods agree on the sign. They span 0.18 eV, or 15% of their mean size.", "parts_in_r²SCAN_eV": {"initial_state": 0.74, "screening": 0.54}, "alignment_and_images_included_in_r²SCAN_eV": 0.32, "reference_sites_in_r²SCAN": [{"neighbours": "4 Ga at 1.95 Å", "Bader_charge_e": -1.61}]}, {"line": "Ga 2p", "atom": "Ga7", "which": "the Ga whose bonds the defect changes most, or one of several such, which is on or near a site of its own, 1.9 Å from the nearest part of the defect", "neighbours_in_r²SCAN": "4 N at 1.88 to 2.43 Å and 1 H at 1.92 Å", "Bader_charge_in_r²SCAN_e": 1.55, "against": "the line of Ga in the perfect crystal", "shift_eV": {"r²SCAN": 1.18, "HSE06": 1.22, "PBEsol": 1.13}, "agreement_between_methods": "The three methods agree on the sign. They span 0.09 eV, or 8% of their mean size.", "parts_in_r²SCAN_eV": {"initial_state": 1.3, "screening": -0.12}, "alignment_and_images_included_in_r²SCAN_eV": 0.31, "reference_sites_in_r²SCAN": [{"neighbours": "4 N at 1.95 Å", "Bader_charge_e": 1.61}]}], "structure_in_r²SCAN": {"shape": "One H lies between the sites, with 1 N at 1.01 Å. One Al lies on a 4-fold site of Ga, with 4 N at 1.87 to 1.90 Å and 1 H at 2.33 Å. Those two atoms are 2.33 Å apart. Of the host's other atoms, these have drawn apart: Ga–N from 1.95 to 2.94 Å.", "largest_force_eV_per_Å": 0.03, "triplet_above_the_closed_shell_at_this_structure_and_k_point_eV": 3.14, "nearest_and_most_shifted_atoms": {"columns": "atom, x, y and z (Å from the defect's middle), Bader charge (e), and initial-state shift (eV; Al 2p, Ga 2p and N 1s) from its own site in the perfect crystal, or for one of the defect's own atoms from its reference", "rows": ["H1 0.005 -0.908 -0.731 +0.28 –", "Al2 -0.005 0.908 0.731 +2.41 +0.36", "N3 -0.005 -0.937 0.283 -1.59 +0.74", "N4 -0.002 0.860 2.603 -1.81 +0.05", "N5 1.536 1.732 0.040 -1.81 +0.17", "N6 -1.545 1.733 0.035 -1.81 +0.17", "Ga7 -0.007 -1.006 -2.652 +1.55 +1.30", "Ga8 1.633 -1.933 0.718 +1.62 +0.43", "Ga9 -1.643 -1.933 0.712 +1.63 +0.43", "N10 -0.005 0.878 -2.632 -1.60 +0.61", "N11 1.625 -1.938 -2.633 -1.60 +0.62", "N12 -1.638 -1.938 -2.635 -1.60 +0.61", "Ga13 -1.596 1.767 3.257 +1.62 +0.25", "Ga14 1.592 1.766 3.264 +1.62 +0.24", "Ga15 1.581 3.593 0.657 +1.61 +0.28", "Ga16 -1.595 3.595 0.651 +1.61 +0.28", "Ga17 -0.007 0.933 -4.618 +1.61 +0.53", "N18 -0.007 -0.999 -5.085 -1.65 +0.71", "Ga19 -1.683 -1.963 -4.622 +1.61 +0.53"]}, "references": {"Al_Ga(0)": "One Al lies on a 4-fold site of Ga, with 4 N at 1.89 to 1.90 Å."}, "primitive_cell_Å": ["3.1839 0.0000 0.0000", "-1.5920 2.7574 0.0000", "0.0000 0.0000 5.1846"], "supercell_matrix": [[3, -1, 1], [-2, -3, 2], [1, -2, -2]], "nearest_image_Å": 12.6}, "run_times": ["r²SCAN relaxation in VASP, with core levels and a triplet's single point, 2 runs (156 to 157 atoms): 1,264 to 1,450 s each on 16 vCPUs (AMD EPYC).", "r²SCAN relaxation of the perfect cell in VASP, with core levels (156 atoms): 701 s on 16 vCPUs (AMD EPYC).", "r²SCAN single point in VASP, and its Bader charges in critic2, 3 runs (156 to 157 atoms): 605 to 752 s each on 16 vCPUs (AMD EPYC).", "r²SCAN single points without a core hole and with each, in VASP, from a semilocal warm-up, 4 runs (156 to 157 atoms): 733 to 1,969 s each on 16 vCPUs (AMD EPYC).", "HSE06 single point without a core hole, in VASP, from a semilocal warm-up, 3 runs (156 to 157 atoms): 2,402 to 3,031 s each on 16 vCPUs (AMD EPYC).", "HSE06 single point with a core hole, in VASP, from a semilocal warm-up, 6 runs (156 to 157 atoms): 1,786 to 3,126 s each on 16 vCPUs (AMD EPYC, Intel Xeon).", "PBEsol single points without a core hole and with each, in VASP, from a semilocal warm-up, 4 runs (156 to 157 atoms): 486 to 920 s each on 16 vCPUs (AMD EPYC).", "PBEsol single point without a core hole, in VASP, from a semilocal warm-up (156 atoms): 181 s on 16 vCPUs (Intel Xeon)."]}